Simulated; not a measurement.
{"formula": "Co(O2)F4", "space_group": "P-1", "property": "magnetic moments under pressure", "method": {"name": "r²SCAN+U+rVV10 (U = 2.3 eV on Co), from cells of slightly less and more volume with the shape and atoms relaxed, at 0 K", "program": "dft", "known_error": "In our tests of r²SCAN on three strongly magnetic metals, the net moment's fall with pressure was within 12% of the measured one in two of them, but three times too small in YFe₂, and in 29 crystals whose d ln m/d ln V was 1 or more, another meta-GGA found no magnetic order in half, and typically differed by a factor of two in the rest."}, "notes": ["Its molecules, chains or layers are only weakly bound to one another, so the modulus, and any slope per GPa, is rough.", "The remaining notes are on the crystal's structure and ground state.", "r²SCAN+U+rVV10 can choose the wrong magnetic order, or give one to a crystal that really has none."], "caution": "Some of these results are doubtful; see the notes after them.", "values": {"log_moment_slope_with_log_volume": 0.15, "hydrostatic_bulk_modulus_GPa": 11.6}, "structure": {"cell": {"a": 3.004, "b": 4.834, "c": 6.182, "alpha": 90.49, "beta": 96.51, "gamma": 104.91}, "sites": [["Co", "1a", 0, 0, 0], ["O", "2i", 0.4122, 0.3828, 0.4696], ["F", "2i", 0.0024, 0.1494, 0.7422], ["F", "2i", 0.3746, 0.7539, 0.9088]], "relaxed_in": "r²SCAN+U+rVV10 (U = 2.3 eV on Co)", "starting_structure": "a calculated one from the Alexandria database"}, "ground_state": {"method": "r²SCAN+U+rVV10", "program": "dft", "energy_above_hull_meV_per_atom": 0, "magnetic_order": "antiferromagnetic", "kind_of_order_is_decided_in_this_method": false}, "notes_on_the_results": {"notes": ["With 2% less and more volume (steps of 0.02 in ln V), and the shape and atoms relaxed, in the same magnetic order, the pressure changes by +0.18 and −0.28 GPa, which is a bulk modulus of 11.6 GPa. Each 1% of volume changes a by −0.10%, b by 0.46% and c by 0.83%, and the angles too.", "The integral of the spin density's size, which is 0.72 μB per atom, changes by −0.36% when squeezed and by +0.23% when stretched, so d ln m/d ln V is 0.15.", "Its elastic constants give a hydrostatic bulk modulus of 9.2 GPa instead, so the modulus and any slopes are rough.", "The remaining notes are on the crystal's structure and ground state.", "The magnetic order is undecided, since the lowest states are too close to rank with confidence.", "The crystal's O₂ or O₃ groups have unpaired electrons, which r²SCAN+U+rVV10 spreads into a band. The superoxides of K, Rb and Cs are really insulators (Kováčik et al., 2012, arXiv:1206.1423), and this crystal may well be one too."]}, "run_times": {"this_property": ["r²SCAN+U+rVV10 relaxation in a fixed cell, 11 runs (14 atoms, 540 k-points, spin-polarised): from 65 s (4 steps) to 2.4 min (7 steps) on 16 vCPUs (AMD EPYC), summing to 16 min."]}}